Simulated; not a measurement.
{"material": "La(111) on Ti₂N(110) (anti-rutile structure)", "family": "metal films on conducting carbides and nitrides", "design": {"metal": "La(111)", "substrate": "Ti2N(110)"}, "interface": "La(111) on Ti₂N(110) (anti-rutile structure)", "metal_structure": "fcc", "model": "A clean film on a clean face, at 0 K. It is strained to a common cell with at least six of its atoms to a layer, and never to a smaller one or a multiple of that, even where the two lattices match, so it usually meets the face at many different sites. The work of adhesion is the work to part them, or twice the metal's surface energy if that is less. The contact angle follows from it by the Young–Dupré equation.", "method": "r²SCAN+rVV10 with PAW at 450 eV, in the DFT code. The learned potential PET-MAD searched for the face's reconstruction and the film's placing, and DFT relaxed the lowest that it found, with the ceramic's lower half held and the film's outer layers rigid. There is no dipole correction. Each material's crystal and surface energy, and an insulator's band edges, were calculated once beforehand, and aren't among this design's timed runs.", "check_against_measurements": {"summary": "The work of adhesion was compared with published wetting, mostly read at second hand (Samsonov 1980, Xiao 1996, Nicholas 1998, Frage 2002, and others). Nearly all is of liquid drops, whose works were divided by 0.78, the median ratio of the liquids' measured tensions to the calculated surface energies. Only six pairs on these crystals were scored, too few for a verdict. Changes between Ag, Cu, Co and Ni on TiN were 0.89 J/m² off, against 1.68 for predicting none. The one change of substrate was 2.7 J/m² off, against a single doubtful angle for Co on ZrN, so the least change is supported only for a change of metal. On TiN and TiC, Ag, Cu, Co and Sn came out 0.5 to 1.2 J/m² too high. Pairs that reacted in the laboratory or were disputed were left out, though some are allowed here, such as Co on TiC. The angle was not scored, and the height is unchecked. Those six are all on the rock salt structure. Two that were found later, Cu on Mo₂C and Ag on Ti₂SnC, were missed by 0.1 and 0.2 J/m². The second was calculated to wet fully, so its value is just twice silver's surface energy. The other structures are unchecked, as are films of Sb, Bi and compounds.", "properties": {"work of adhesion": {"bar": "missed, with an error in a change of 1.30 J/m² where at most 0.45 was allowed, on 4 independent changes where 8 were needed", "least_change_taken_as_resolved": "1.5 J/m²"}}}, "work_of_adhesion_J_per_m2": 1.7, "work_to_part_J_per_m2": 2.53, "work_to_part_before_sides_relax_J_per_m2": 2.92, "work_to_part_by_PET_MAD_J_per_m2": 2.19, "given_back_as_sides_relax_J_per_m2": {"film": 0.36, "ceramic": 0.03}, "contact_angle_degrees": 0, "metal_surface_energy_J_per_m2": 0.85, "ceramic_surface_energy_mean_of_both_faces_J_per_m2": 2.87, "first_layer_above_highest_ceramic_atom_angstrom": 2.03, "first_layer_to_nearest_ceramic_atom": {"La–Ti": {"least_angstrom": 2.8, "mean_angstrom": 3.02, "film_atoms": 11, "film_atoms_near_the_least": 8, "near_means_within_angstrom": 0.35}, "La–N": {"least_angstrom": 2.64, "mean_angstrom": 3.55, "film_atoms": 11, "film_atoms_near_the_least": 5, "near_means_within_angstrom": 0.35}}, "in_the_top_angstrom_of_a_cell_of_the_bare_face": "1 Ti", "area_angstrom2": 126.1, "film_principal_strains": [0.0272, -0.0576], "angle_as_laid_between_film_shortest_in_plane_bond_and_face_shortest_repeat_degrees": 32.2, "k_mesh": [4, 1, 1], "crystals": ["Ti₂N is indexed in P42/mnm, with a = 4.925 Å, c = 3.019 Å, as DFT relaxed it. It started from the Crystallography Open Database's entry 1100031, which PET-MAD relaxed first."], "structure_relaxed_by_PET_MAD": {"cell_angstrom": [[0.0, -6.037, 0.0], [20.895, -3.019, 0.0], [0.0, 0.0, 31.847]], "elements": ["Ti", "Ti", "Ti", "Ti", "Ti", "Ti", "N", "N", "N", "N", "N", "N", "Ti", "Ti", "Ti", "Ti", "Ti", "Ti", "Ti", "Ti", "Ti", "Ti", "Ti", "Ti", "N", "N", "N", "N", "N", "N", "Ti", "Ti", "Ti", "Ti", "Ti", "Ti", "Ti", "Ti", "Ti", "Ti", "Ti", "Ti", "Ti", "Ti", "Ti", "Ti", "Ti", "Ti", "Ti", "Ti", "Ti", "Ti", "Ti", "Ti", "N", "N", "N", "N", "N", "N", "N", "N", "N", "N", "N", "N", "Ti", "Ti", "Ti", "Ti", "Ti", "Ti", "Ti", "Ti", "Ti", "Ti", "Ti", "Ti", "N", "N", "N", "N", "N", "N", "Ti", "Ti", "Ti", "Ti", "Ti", "Ti", "Ti", "Ti", "Ti", "Ti", "Ti", "Ti", "N", "N", "N", "N", "N", "N", "Ti", "Ti", "Ti", "Ti", "Ti", "Ti", "La", "La", "La", "La", "La", "La", "La", "La", "La", "La", "La", "La", "La", "La", "La", "La", "La", "La", "La", "La", "La", "La", "La", "La", "La", "La", "La", "La", "La", "La", "La", "La", "La", "La", "La", "La", "La", "La", "La", "La", "La", "La", "La", "La"], "positions_angstrom": [[10.447, -6.04, 5.5], [3.482, -6.04, 5.5], [10.447, -3.021, 5.5], [3.482, -3.021, 5.5], [17.412, -6.04, 5.5], [17.412, -3.021, 5.5], [10.446, -4.53, 6.791], [3.481, -4.53, 6.791], [10.446, -1.511, 6.791], [3.481, -1.511, 6.791], [17.411, -4.53, 6.791], [17.411, -7.548, 6.791], [8.34, -4.53, 6.793], [1.375, -4.53, 6.793], [8.34, -1.511, 6.793], [1.375, -1.511, 6.793], [15.305, -4.53, 6.793], [15.305, -7.548, 6.793], [12.552, -4.53, 6.791], [5.587, -4.53, 6.791], [12.552, -7.548, 6.791], [5.587, -1.511, 6.791], [19.517, -4.53, 6.791], [19.517, -7.548, 6.791], [13.929, -6.039, 6.722], [6.964, -6.039, 6.722], [13.929, -3.02, 6.722], [6.964, -3.02, 6.722], [20.894, -6.039, 6.722], [20.894, -3.02, 6.722], [10.447, -6.038, 8.202], [3.482, -6.038, 8.202], [10.447, -3.02, 8.202], [3.482, -3.02, 8.202], [17.412, -6.038, 8.202], [17.412, -3.02, 8.202], [13.929, -6.037, 8.864], [6.964, -6.037, 8.864], [13.929, -3.019, 8.864], [6.964, -3.019, 8.864], [20.894, -6.037, 8.864], [20.894, -3.019, 8.864], [11.863, -4.528, 10.272], [4.898, -4.528, 10.272], [11.863, -7.546, 10.272], [4.898, -1.509, 10.272], [18.828, -4.528, 10.272], [18.828, -7.546, 10.272], [9.032, -4.528, 10.272], [2.067, -4.528, 10.272], [9.032, -1.509, 10.272], [2.067, -1.509, 10.272], [15.997, -4.528, 10.272], [15.997, -7.546, 10.272], [13.93, -4.528, 10.272], [6.965, -4.528, 10.272], [13.93, -7.546, 10.272], [6.965, -1.509, 10.272], [0.0, -1.509, 10.272], [0.0, -4.528, 10.272], [10.447, -6.037, 10.272], [3.482, -6.037, 10.272], [10.447, -3.019, 10.272], [3.482, -3.019, 10.272], [17.412, -6.037, 10.272], [17.412, -3.019, 10.272], [13.928, -6.036, 11.685], [6.978, -6.035, 11.683], [13.919, -3.018, 11.686], [6.97, -3.017, 11.684], [0.004, -3.019, 11.678], [0.008, -0.0, 11.703], [10.452, -6.037, 12.347], [3.463, -6.038, 12.345], [10.448, -3.018, 12.348], [3.464, -3.019, 12.34], [17.417, -6.039, 12.334], [17.42, -3.021, 12.34], [10.444, -4.524, 13.79], [3.47, -4.538, 13.778], [10.444, -1.508, 13.79], [3.47, -1.497, 13.78], [17.408, -4.52, 13.773], [17.408, -7.558, 13.772], [8.346, -4.509, 13.744], [1.379, -4.508, 13.778], [8.347, -1.519, 13.734], [1.38, -1.531, 13.777], [15.325, -4.515, 13.696], [15.325, -7.556, 13.694], [12.545, -4.54, 13.743], [5.564, -4.534, 13.691], [12.546, -7.527, 13.756], [5.564, -1.494, 13.692], [19.495, -4.539, 13.736], [19.494, -7.536, 13.731], [13.95, -6.034, 13.813], [6.968, -6.032, 13.806], [13.923, -3.016, 13.811], [6.944, -3.014, 13.812], [-0.015, -3.02, 13.793], [-0.005, -0.001, 13.848], [10.422, -6.034, 15.111], [3.509, -6.035, 15.125], [10.459, -3.016, 15.117], [3.547, -3.017, 15.096], [17.358, -6.039, 15.094], [17.399, -3.02, 15.118], [3.955, -6.046, 18.015], [1.803, -9.082, 17.237], [0.026, -6.049, 16.499], [7.455, -6.03, 16.503], [6.177, -9.032, 16.529], [11.47, -6.104, 17.853], [9.481, -9.111, 17.898], [14.74, -12.065, 16.521], [13.489, -9.058, 16.504], [19.346, -12.08, 17.025], [17.088, -9.059, 17.994], [3.874, -8.279, 20.27], [1.774, -5.13, 20.22], [-0.16, -7.905, 20.121], [7.343, -7.934, 20.11], [5.996, -4.928, 20.196], [11.543, -8.25, 20.402], [9.428, -11.255, 20.41], [14.963, -7.965, 20.172], [13.629, -10.967, 20.116], [19.19, -8.02, 20.213], [17.076, -11.374, 20.185], [3.869, -11.705, 23.327], [1.97, -8.686, 23.327], [0.07, -5.668, 23.327], [7.668, -11.705, 23.327], [5.769, -8.686, 23.327], [11.467, -11.705, 23.327], [9.568, -8.686, 23.327], [15.266, -11.705, 23.327], [13.367, -8.686, 23.327], [19.065, -11.705, 23.327], [17.166, -8.686, 23.327], [3.869, -7.68, 26.347], [1.97, -10.698, 26.347], [0.07, -7.68, 26.347], [7.668, -7.68, 26.347], [5.769, -10.698, 26.347], [11.467, -7.68, 26.347], [9.568, -10.698, 26.347], [15.266, -13.717, 26.347], [13.367, -10.698, 26.347], [19.065, -13.717, 26.347], [17.166, -10.698, 26.347]]}, "structure_relaxed_by_DFT": {"cell_angstrom": [[0.0, -6.037, 0.0], [20.895, -3.019, 0.0], [0.0, 0.0, 31.847]], "elements": ["Ti", "Ti", "Ti", "Ti", "Ti", "Ti", "N", "N", "N", "N", "N", "N", "Ti", "Ti", "Ti", "Ti", "Ti", "Ti", "Ti", "Ti", "Ti", "Ti", "Ti", "Ti", "N", "N", "N", "N", "N", "N", "Ti", "Ti", "Ti", "Ti", "Ti", "Ti", "Ti", "Ti", "Ti", "Ti", "Ti", "Ti", "Ti", "Ti", "Ti", "Ti", "Ti", "Ti", "Ti", "Ti", "Ti", "Ti", "Ti", "Ti", "N", "N", "N", "N", "N", "N", "N", "N", "N", "N", "N", "N", "Ti", "Ti", "Ti", "Ti", "Ti", "Ti", "Ti", "Ti", "Ti", "Ti", "Ti", "Ti", "N", "N", "N", "N", "N", "N", "Ti", "Ti", "Ti", "Ti", "Ti", "Ti", "Ti", "Ti", "Ti", "Ti", "Ti", "Ti", "N", "N", "N", "N", "N", "N", "Ti", "Ti", "Ti", "Ti", "Ti", "Ti", "La", "La", "La", "La", "La", "La", "La", "La", "La", "La", "La", "La", "La", "La", "La", "La", "La", "La", "La", "La", "La", "La", "La", "La", "La", "La", "La", "La", "La", "La", "La", "La", "La", "La", "La", "La", "La", "La", "La", "La", "La", "La", "La", "La"], "positions_angstrom": [[10.447, -6.04, 5.5], [3.482, -6.04, 5.5], [10.447, -3.021, 5.5], [3.482, -3.021, 5.5], [17.412, -6.04, 5.5], [17.412, -3.021, 5.5], [10.446, -4.53, 6.791], [3.481, -4.53, 6.791], [10.446, -1.511, 6.791], [3.481, -1.511, 6.791], [17.411, -4.53, 6.791], [17.411, -7.548, 6.791], [8.34, -4.53, 6.793], [1.375, -4.53, 6.793], [8.34, -1.511, 6.793], [1.375, -1.511, 6.793], [15.305, -4.53, 6.793], [15.305, -7.548, 6.793], [12.552, -4.53, 6.791], [5.587, -4.53, 6.791], [12.552, -7.548, 6.791], [5.587, -1.511, 6.791], [19.517, -4.53, 6.791], [19.517, -7.548, 6.791], [13.929, -6.039, 6.722], [6.964, -6.039, 6.722], [13.929, -3.02, 6.722], [6.964, -3.02, 6.722], [20.894, -6.039, 6.722], [20.894, -3.02, 6.722], [10.447, -6.038, 8.202], [3.482, -6.038, 8.202], [10.447, -3.02, 8.202], [3.482, -3.02, 8.202], [17.412, -6.038, 8.202], [17.412, -3.02, 8.202], [13.929, -6.037, 8.864], [6.964, -6.037, 8.864], [13.929, -3.019, 8.864], [6.964, -3.019, 8.864], [20.894, -6.037, 8.864], [20.894, -3.019, 8.864], [11.863, -4.528, 10.272], [4.898, -4.528, 10.272], [11.863, -7.546, 10.272], [4.898, -1.509, 10.272], [18.828, -4.528, 10.272], [18.828, -7.546, 10.272], [9.032, -4.528, 10.272], [2.067, -4.528, 10.272], [9.032, -1.509, 10.272], [2.067, -1.509, 10.272], [15.997, -4.528, 10.272], [15.997, -7.546, 10.272], [13.93, -4.528, 10.272], [6.965, -4.528, 10.272], [13.93, -7.546, 10.272], [6.965, -1.509, 10.272], [0.0, -1.509, 10.272], [0.0, -4.528, 10.272], [10.447, -6.037, 10.272], [3.482, -6.037, 10.272], [10.447, -3.019, 10.272], [3.482, -3.019, 10.272], [17.412, -6.037, 10.272], [17.412, -3.019, 10.272], [13.93, -6.039, 11.68], [6.972, -6.039, 11.682], [13.922, -3.021, 11.682], [6.964, -3.021, 11.68], [0.002, -3.02, 11.662], [-0.0, -0.002, 11.699], [10.458, -6.043, 12.341], [3.474, -6.038, 12.341], [10.447, -3.024, 12.342], [3.474, -3.021, 12.333], [17.426, -6.039, 12.332], [17.428, -3.019, 12.341], [10.454, -4.537, 13.756], [3.487, -4.52, 13.743], [10.452, -1.518, 13.756], [3.486, -1.518, 13.746], [17.419, -4.536, 13.743], [17.419, -7.539, 13.739], [8.353, -4.523, 13.744], [1.385, -4.519, 13.752], [8.352, -1.528, 13.737], [1.385, -1.532, 13.739], [15.328, -4.516, 13.716], [15.327, -7.564, 13.706], [12.554, -4.548, 13.744], [5.578, -4.546, 13.712], [12.552, -7.539, 13.754], [5.577, -1.496, 13.721], [19.518, -4.551, 13.744], [19.519, -7.536, 13.749], [13.959, -6.043, 13.822], [6.977, -6.044, 13.814], [13.927, -3.025, 13.812], [6.948, -3.024, 13.821], [0.005, -3.026, 13.78], [0.003, -0.008, 13.848], [10.465, -6.051, 15.086], [3.487, -6.034, 15.081], [10.435, -3.032, 15.09], [3.506, -3.019, 15.092], [17.405, -6.04, 15.087], [17.405, -3.014, 15.082], [3.951, -6.099, 17.887], [1.668, -9.142, 17.199], [0.034, -6.08, 16.487], [7.5, -6.052, 16.492], [6.239, -9.077, 16.515], [11.506, -6.079, 17.83], [9.477, -9.072, 17.858], [14.728, -12.108, 16.528], [13.452, -9.055, 16.488], [19.303, -12.17, 17.168], [17.064, -9.08, 17.902], [3.819, -8.334, 20.307], [1.854, -5.021, 20.26], [-0.041, -7.858, 20.21], [7.331, -8.022, 20.297], [5.987, -5.003, 20.226], [11.556, -8.18, 20.366], [9.416, -11.205, 20.371], [14.982, -8.042, 20.254], [13.615, -10.98, 20.25], [19.192, -8.004, 20.288], [17.11, -11.318, 20.325], [3.839, -11.615, 23.409], [1.94, -8.596, 23.409], [0.04, -5.578, 23.409], [7.638, -11.615, 23.409], [5.739, -8.596, 23.409], [11.437, -11.615, 23.409], [9.538, -8.596, 23.409], [15.236, -11.615, 23.409], [13.337, -8.596, 23.409], [19.035, -11.615, 23.409], [17.136, -8.596, 23.409], [3.839, -7.59, 26.429], [1.94, -10.609, 26.429], [0.04, -7.59, 26.429], [7.638, -7.59, 26.429], [5.739, -10.609, 26.429], [11.437, -7.59, 26.429], [9.538, -10.609, 26.429], [15.236, -13.627, 26.429], [13.337, -10.609, 26.429], [19.035, -13.627, 26.429], [17.136, -10.609, 26.429]]}, "work_of_adhesion_is_capped": "The calculated work to part is larger than the metal's own work of cohesion, so the work of adhesion is the latter. The work to part is the interface's, and a margin of under about 0.1 J/m² doesn't settle which would break first.", "run_times": ["search of a film's placings with PET-MAD (152 atoms): 87 s on 16 vCPUs (Intel Xeon).", "r²SCAN+rVV10 relaxation of a slab, 5 runs (44 to 152 atoms): 45 to 756 s each on 16 vCPUs (AMD EPYC)."]}